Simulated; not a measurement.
{"formula": "TiNi7Sb2As2", "space_group": "I4/mmm", "property": "plasma frequency and Fermi velocity", "method": {"name": "r²SCAN", "program": "The DFT code and BoltzTraP2 26.3.1", "known_error": "In our tests on 28 metals, its plasma frequencies missed the measured ones by 13% in the median and were mostly too high, most of all in the magnets Fe and FeSn, at 1.7 and 2.6 times the measured."}, "notes": ["BoltzTraP2 interpolated the bands from 721 irreducible k-points. The sums over the Fermi surface are at 300 K, without spin–orbit coupling. The plasma frequency is Drude's, unscreened. All electrons are taken to have one mean free path λ, which isn't calculated. Correlations that make electrons heavier are left out."], "structure": {"cell": {"a": 3.598, "c": 28.31}, "sites": [["Ti", "2a", 0, 0, 0], ["Ni", "2b", 0, 0, 0.5], ["Ni", "4e", 0, 0, 0.3038], ["Ni", "8g", 0, 0.5, 0.0629], ["Sb", "4e", 0, 0, 0.2123], ["As", "4e", 0, 0, 0.3851]], "relaxed_in": "r²SCAN", "starting_structure": "a calculated one from the Alexandria database"}, "values": {"plasma_frequency_eV": 4.18, "rms_fermi_velocity_1e5_m_per_s": 5.04, "resistivity_times_mean_free_path_1e-16_ohm_m2": 16.0, "lowest_plasma_frequency_eV": 1.56, "highest_plasma_frequency_eV": 5.0, "resistivity_times_mean_free_path_along_best_axis_1e-16_ohm_m2": 11.3, "resistivity_times_mean_free_path_along_worst_axis_1e-16_ohm_m2": 99.3}, "ground_state": {"method": "r²SCAN", "program": "dft", "energy_above_hull_meV_per_atom": 78, "magnetic_order": "none"}, "notes_on_the_results": {"notes": ["The plasma frequency is 5.00 eV in the ab plane and 1.56 along c, with a root mean square of 4.18. On their own k-mesh, these sums have 0.40 states per eV and atom at the Fermi level.", "The resistivity times λ is 11.3 × 10⁻¹⁶ Ω m² in the ab plane and 99.3 along c, with a harmonic mean of 16.0."]}, "run_times": {"this_property": ["r²SCAN single point with band energies (12 atoms, 256 k-points, bands at 51 k-points): 24 s on 4 vCPUs (Intel Xeon).", "r²SCAN single point with band energies, 6 runs (12 atoms, 256 k-points): from 22 s (bands at 132 k-points) to 37 s (bands at 721 k-points) on 16 vCPUs (Intel Xeon), summing to 2.8 min.", "BoltzTraP2, band interpolation and Boltzmann transport, 4 runs (12 atoms, 10 bands): from 4 s (51 irreducible k-points) to 8 s (721 irreducible k-points) on 4 vCPUs (AMD EPYC), summing to 21 s.", "Together these used 47 vCPU-minutes."]}}